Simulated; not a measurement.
{"formula": "K3NaSn3Se8", "space_group": "P4/nbm", "property": "relaxed structure and ground state", "method": {"name": "PBE0", "program": "dft", "in_general": "The crystal is relaxed with density functional theory in a plane-wave PAW code, using PBE0, a hybrid functional with a quarter of exact exchange, with spin. DFT starts from a learned potential's guess (PET-MAD or PET-OMat) where that lies near the starting structure, and from the starting structure too where the guess goes far. A few collinear magnetic orders are tried wherever a moment survives, and the relaxation keeps the starting symmetry unless such an order lowers it. All this is at 0 K, for perfectly ordered crystals, without zero-point energy, spin–orbit coupling, a Hubbard U or long-range dispersion forces. Here r²SCAN relaxes each crystal first and searches its magnetic orders. PBE0 then relaxes it again on a coarser k-mesh, and its energy is corrected to the usual mesh by the change that r²SCAN shows between the two. In HSE06, where we tested it, that leaves an error of about 2 meV per atom in an insulator, and up to 20 in a metal. Where both functionals give a crystal no moments and a gap of over 0.15 eV, and r²SCAN shows that the coarser mesh displaces its structure, that is corrected in the same way.", "caveats": ["Here k is in the reciprocal axes of the conventional cell. PBE0 is meant for wide gaps. In our tests, those that it put under 5 eV were 0.5 eV too wide on average, though ZnO's and AgCl's were a little too narrow."]}, "structure": {"origin_choice": 2, "cell": {"a": 8.308, "c": 13.807}, "sites": [["K", "2a", 0.25, 0.25, 0], ["K", "4g", 0.25, 0.25, 0.2778], ["Na", "2c", 0.75, 0.25, 0], ["Sn", "2d", 0.75, 0.25, 0.5], ["Sn", "4h", 0.75, 0.25, 0.2459], ["Se", "8m", 0.0723, 0.9277, 0.1478], ["Se", "8m", 0.089, 0.911, 0.6227]], "relaxed_in": "PBE0", "starting_structure": "a measured one from the Crystallography Open Database", "before_relaxation": {"space_group": "P4/nbm", "origin_choice": 2, "cell": {"a": 8.121, "c": 13.672}, "sites": [["K", "2a", 0.25, 0.25, 0], ["K", "4g", 0.25, 0.25, 0.2773], ["Na", "2c", 0.75, 0.25, 0], ["Sn", "2d", 0.75, 0.25, 0.5], ["Sn", "4h", 0.75, 0.25, 0.2458], ["Se", "8m", 0.0689, 0.9311, 0.1473], ["Se", "8m", 0.0858, 0.9142, 0.622]]}}, "values": {"volume_Å3_per_atom": 31.77, "density_g_per_cm3": 3.93, "formation_energy_eV_per_atom": -0.879, "band_gap_eV": 3.13, "least_direct_gap_eV": 3.16, "magnetic_order": "none"}, "measured": ["Measured at an unlisted temperature: a = 8.121 Å and c = 13.672 Å (Chen et al., Acta Crystallographica C, 2000; COD 2011406). The relaxed volume is 5.7% larger. In the measured cell, the relaxed fractional coordinates put every atom within 0.04 Å of its measured place."], "notes_on_the_results": {"notes": ["Relaxed K₃NaSn₃Se₈: space group P4/nbm, 30 atoms in the primitive cell, 31.77 Å³ per atom, 3.93 g/cm³", "Neighbours: K1 has 8 Se at 3.68 Å. K2 has 8 Se (4 at 3.41 and 4 at 3.55 Å). Na has 4 Se at 2.92 Å [NaSe₄ tetrahedron, angles 91 to 119°]. Sn1 and Sn2 have 4 Se at 2.49 to 2.62 Å [SnSe₄ tetrahedron, angles 92 to 116°]. Se1 has 1 Sn at 2.49 Å, 1 Na at 2.92 Å and 4 K (2 at 3.55 and 2 at 3.68 Å). Se2 has 2 Sn at 2.54 and 2.62 Å (86° apart) and 2 K at 3.41 Å. The shortest Na–Sn distance is 3.40 Å, Sn–Sn 3.51 Å and K–K 3.84 Å.", "Formation energy: −0.879 eV per atom, from bcc K (space group Im-3m), bcc Na (space group Im-3m), grey Sn (space group Fd-3m) and trigonal Se (space group P3_121).", "Magnetism: no moments.", "r²SCAN had relaxed the crystal to 31.18 Å³ per atom.", "Band gap (PBE0): 3.13 eV, indirect, from a point near k = (0.13, 0.13, 0) to Γ. At their nearest, the two edges' k-points lie 0.14 Å⁻¹ apart. The least direct gap is 3.16 eV, at Γ. On this structure r²SCAN's gap is 1.97 eV, and direct. Here k is in the reciprocal axes of the conventional cell. PBE0 is meant for wide gaps. In our tests, those that it put under 5 eV were 0.5 eV too wide on average, though ZnO's and AgCl's were a little too narrow."]}, "run_times": {"this_calculation": ["The learned potential PET-MAD, first guess at the structure, which DFT may not use (30 atoms): 18 s on 4 vCPUs (AMD EPYC).", "r²SCAN single point, 3 runs (30 atoms): from 18 s (75 k-points) to 60 s (18 k-points, spin-polarised) on 16 vCPUs, summing to 1.8 min.", "r²SCAN single point (30 atoms, 8 k-points): 23 s on 4 vCPUs (Intel Xeon).", "r²SCAN relaxation (30 atoms, 18 k-points, 6 steps): 18 s on 16 vCPUs (AMD EPYC).", "PBE0 relaxation (30 atoms, 8 k-points, 6 steps): 92 s on 32 vCPUs (AMD EPYC).", "r²SCAN single point with band energies, 2 runs (30 atoms, 18 k-points): 36 s (bands at 46 k-points) and 78 s (bands at 35 k-points) on 16 vCPUs (Intel Xeon).", "PBE0 single point with band energies (30 atoms, 8 k-points, bands at 3 k-points): 58 s on 32 vCPUs (AMD EPYC).", "Together these used 2.5 vCPU-hours."]}}